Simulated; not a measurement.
{"formula": "YNi5Ge3", "space_group": "Pnma", "property": "relaxed structure and formation energy", "method": {"name": "r²SCAN", "program": "dft", "known_error": "On alloys and other crystals with few anions or none in our tests, it missed measured formation enthalpies by 0.05 eV per atom and volumes by 1.5% on average. Its competing phases and elements may have used any of our builds. Put on one zero, their energies agreed within 0.13 meV per atom in nine of ten, but about one magnetic run in fifty ended in another state."}, "notes": ["A learned potential took the relaxation's first steps, and DFT finished it. No distortion of lower symmetry was looked for, except any that an order of spins or orbitals brings, so the crystal may be unstable against one.", "The hull is built from a list of measured and predicted phases of these elements, in the same method. Most of those were relaxed by a learned potential and then loosely by DFT, which in a few left the potential's cell as it was.", "In our tests the cohesive energies of 22 transition metals missed by 0.4 eV per atom on average, and a compound carries its elements' errors in proportion.", "The states at the Fermi level are averaged over about 0.1 eV.", "A label such as Ni1 counts that element's sites, in the structure's order.", "The formation energy is relative to hcp Y (ferromagnetic in r²SCAN, unlike the real metal; the moments lower that metal by about 40 meV per Y atom), ferromagnetic fcc Ni and diamond Ge.", "Our list of phases has no other structure of this formula, so none was compared."], "values": {"formation_energy_eV_per_atom": -0.523, "energy_above_hull_meV_per_atom": 0, "cohesive_energy_eV_per_atom": 4.86, "band_gap_eV": 0.0, "states_at_fermi_level_per_eV_per_atom": 0.45, "unenhanced_sommerfeld_coefficient_mJ_per_K2_per_mol_of_atoms": 1.07, "density_g_per_cm3": 8.1, "volume_Å3_per_atom": 13.68, "magnetic_order": "none", "dimensions_of_bonding": 3, "is_polar": false, "nearest_neighbours_Å": {"Ni–Ge": 2.3, "Y–Ge": 2.95}, "neighbours": {"Y": "6 Ge (2 at 2.95, 2 at 2.96 and 2 at 2.97 Å) and 11 Ni at 3.03 to 3.32 Å", "Ni1": "4 Ge (1 at 2.31, 1 at 2.35 and 2 at 2.37 Å), 5 Ni (2 at 2.53, 2 at 2.56 and 1 at 2.57 Å) and 1 Y at 3.06 Å", "Ni2": "5 Ge (1 at 2.36, 2 at 2.48 and 2 at 2.53 Å), 8 Ni at 2.57 to 3.06 Å and 1 Y at 3.30 Å", "Ni3": "4 Ge (1 at 2.30, 1 at 2.35 and 2 at 2.38 Å), 5 Ni (1 at 2.61, 2 at 2.71 and 2 at 3.02 Å) and 3 Y (2 at 3.06 and 1 at 3.09 Å)", "Ni4 and Ni5": "4 Ge at 2.34 to 2.44 Å, 5 Ni at 2.56 to 2.78 Å and 3 Y at 3.03 to 3.32 Å [more Ni from 3.28 Å]", "Ge1 and Ge3": "7 Ni at 2.31 to 2.48 Å and 2 Y at 2.95 to 2.97 Å", "Ge2": "7 Ni at 2.30 to 2.53 Å and 2 Y at 2.96 Å"}, "shortest_distances_of_other_pairs_Å": {"Ge–Ge": 2.99, "Y–Y": 3.83}, "lowest_mixture_of_other_formulas": [{"formula": "Y2Ni12Ge7", "space_group": "P-6", "share_of_atoms": 0.778, "formation_energy_eV_per_atom": -0.477, "structure_is_from": "Alexandria"}, {"formula": "YNi3Ge2", "space_group": "C2/m", "share_of_atoms": 0.222, "formation_energy_eV_per_atom": -0.621, "structure_is_from": "Alexandria"}], "energy_above_that_mixture_meV_per_atom": -14}, "structure": {"cell": {"a": 18.941, "b": 3.833, "c": 6.782}, "sites": [["Y", "4c", 0.1449, 0.25, 0.1213], ["Ni", "4c", 0.0134, 0.25, 0.3837], ["Ni", "4c", 0.1124, 0.25, 0.6433], ["Ni", "4c", 0.2922, 0.25, 0.9269], ["Ni", "4c", 0.3002, 0.25, 0.311], ["Ni", "4c", 0.4955, 0.25, 0.6346], ["Ge", "4c", 0.2364, 0.25, 0.618], ["Ge", "4c", 0.4136, 0.25, 0.9103], ["Ge", "4c", 0.4251, 0.25, 0.3506]], "relaxed_in": "r²SCAN", "before_relaxation": {"source": "a calculated one from the Materials Project", "space_group": "Pnma", "cell": {"a": 18.943, "b": 3.828, "c": 6.787}, "sites": [["Y", "4c", 0.1448, 0.25, 0.1214], ["Ni", "4c", 0.0133, 0.25, 0.3841], ["Ni", "4c", 0.1122, 0.25, 0.6444], ["Ni", "4c", 0.2922, 0.25, 0.9267], ["Ni", "4c", 0.3001, 0.25, 0.3112], ["Ni", "4c", 0.4954, 0.25, 0.6351], ["Ge", "4c", 0.2364, 0.25, 0.618], ["Ge", "4c", 0.4136, 0.25, 0.9103], ["Ge", "4c", 0.4252, 0.25, 0.3511]]}}, "notes_on_the_results": {"notes": ["The relaxed crystal is itself among the listed phases, one from the Materials Project, and the Materials Project or the COD lists a sample in its space group.", "No lower state came from starting with parallel or opposed spins."]}, "run_times": {"relaxation_and_ground_state": ["The learned potential PET-OMat, first guess at the structure, which DFT may not use (36 atoms): 13 s on 4 vCPUs (Intel Xeon).", "r²SCAN single point, 10 runs (36 atoms): from 40 s (18 k-points, spin-polarised) to 2.8 min (80 k-points, spin-polarised, light settings) on 4 vCPUs, summing to 20 min.", "r²SCAN single point, 5 runs (spin-polarised, light settings): from 35 s to 80 s (both of those: 36 atoms, 80 k-points) on 16 vCPUs, summing to 4.4 min.", "r²SCAN relaxation (36 atoms, 80 k-points, 5 steps): 93 s on 4 vCPUs (Intel Xeon 6975P-C).", "r²SCAN single point with band energies (36 atoms, 100 k-points, bands at 120 k-points): 58 s on 16 vCPUs (AMD EPYC).", "Together these used 2.9 vCPU-hours."]}}